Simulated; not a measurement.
{"material": "amorphous SiO₂/largely crystalline HfO₂ with an oxide layer of 75% Ge and 25% Be", "family": "dipole layers between amorphous silica and largely crystalline hafnia", "design": {"dopant": "Ge", "codopant": "Be", "share": 25}, "added_cations_1e14_per_cm2": {"Be": 1.81, "Ge": 5.44}, "method": "Learned potentials made this structure. NEP89 quenched the two films, and PET-MAD relaxed them, and then, with every mass set to 25 u, melted the middle of the stack at 5000 K, held it at 3200 K for 4.5 ps, cooled it to 1400 K in 9 ps and then to 100 K, and relaxed it. r²SCAN at 500 eV (PAW, Γ point, dipole correction) then relaxed it for up to 12 steps, towards 0.12 eV/Å. Atoms tagged 0 stayed where the potentials put them, and those tagged 2 moved as one body. The undoped stacks' and crystalline oxides' values were calculated beforehand in the DFT code, with the same PAW files. A threshold shift is the vacuum step of a blank, which is the same stack with a layer of HfO₂, less this stack's.", "check_against_measurements": "This method missed its check: for six elements, differences between mean shifts were 0.32 V off, where 0.25 was allowed and predicting no change gives 0.44. That supports a large change's direction, and not its size. The other quantities are unchecked. No measured shift was compared for Be. No measured shift was compared for Ge.", "limits": "There is no silicon channel, gate metal or fixed charge, and the layer was put at the interface by hand. The potentials have no explicit long-range electrostatics. PET-MAD's energies favour large dipoles more than r²SCAN's do, so it probably exaggerates differences between layers. The slab's free faces can set its gap. The melt's height is fixed by an assumed volume for each oxide, which the added thickness mostly repeats.", "note": "This is one small glass. Its step scatters from glass to glass by 0.6 to 1.2 V, depending on the layer, so only the mean of many is a prediction. A state's shares are as the DFT code divides it among the atoms, and another division would give other shares.", "zero_of_the_shifts": "The blank only adds HfO₂ to HfO₂, which should shift nothing, yet its vacuum step lies 0.26 ± 0.05 V from that of the stack with no layer, for an unknown cause. So the zero of these shifts is unsure by about that much, and those from the blank were mostly more negative than the measured ones. This layer's mean shift is negative from the blank and positive from the stack with no layer, so the calculation doesn't show which way it moves a threshold.", "threshold_shift_of_all_cells_V": {"mean": -0.013, "standard_error": 0.083, "cells": 125, "mean_from_the_stack_with_no_layer": 0.26}, "r2SCAN": {"vacuum_step_hafnia_less_silica_eV": -1.058, "slab_gap_eV": 4.128, "highest_filled_state_shares": {"Si": 0.0, "O": 0.94, "Hf": 0.06, "Be": 0.0, "Ge": 0.0}, "lowest_empty_state_shares": {"Si": 0.07, "O": 0.62, "Hf": 0.09, "Be": 0.02, "Ge": 0.21}, "threshold_shift_V": -0.859, "largest_force_left_eV_per_angstrom": 0.074, "dopants": {"Be": {"effective_coordination_number": 2.98, "oxygen_bond_angstrom": 1.548, "share_of_its_oxygens_on_Si": 0.17, "share_of_its_oxygens_on_Hf": 0.33}, "Ge": {"effective_coordination_number": 3.95, "oxygen_bond_angstrom": 1.746, "share_of_its_oxygens_on_Si": 0.52, "share_of_its_oxygens_on_Hf": 0.24}}, "Si_O_Si_bridges": 41, "oxygens_on_one_Si": 14, "O_O_bonds": 0}, "structure_from_the_learned_potentials": {"cell_angstrom": [10.5, 10.5, 29.0], "elements": "Si Si O O Si O Si O O O O O Si O O O Si O O O O Si O O Si O O O O O Si O O O O O O Si O O Si O O O Si O O O O O O Si O Si O O O Si O Si Si O Si Si Si Si Si O Si O Si O O O O Hf O Hf O O Hf O O Hf Hf Hf O Hf Hf O Hf O O O O O O O O Hf Hf O O O Hf Hf O Hf O O O O O Hf O O Hf Hf O O O Hf O O O O O Hf O O O Hf Hf O O O O Hf Hf Hf O O O O O Be Ge Ge O O Ge O O O Ge Ge O O O O O O Be O Ge O", "tags": "1110110010101001010011110011100110001110111001110010000001111010000001102221222211111211211112222121222122122211211222111121112111222122112121211111111111111111111111", "positions_angstrom": [[10.023, 8.087, 11.481], [10.146, 5.041, 11.487], [9.44, 7.93, 9.993], [8.092, 8.083, 7.89], [0.194, 2.769, 9.282], [8.774, 8.009, 12.531], [3.524, 4.917, 7.915], [3.116, 3.634, 6.971], [3.541, 0.611, 10.854], [4.098, 6.416, 5.423], [4.12, 3.258, 11.504], [0.769, 2.7, 5.994], [2.904, 8.845, 16.539], [2.774, 8.664, 6.393], [2.64, 6.227, 7.556], [7.661, 1.532, 9.839], [5.498, 5.743, 6.056], [0.232, 4.141, 10.231], [1.29, 6.825, 5.468], [4.812, 10.078, 5.987], [2.397, 8.52, 10.375], [4.411, 4.659, 10.701], [0.276, 6.593, 11.628], [4.662, 8.708, 10.752], [6.309, 0.128, 6.182], [5.06, 5.32, 7.562], [3.086, 10.158, 15.631], [3.95, 6.11, 11.294], [3.424, 4.515, 9.439], [6.863, 2.955, 7.625], [2.055, 2.389, 6.95], [5.162, 1.996, 9.398], [7.53, 6.23, 14.49], [10.346, 6.828, 7.809], [1.585, 2.335, 8.509], [8.13, 5.674, 8.903], [2.784, 7.517, 15.673], [7.331, 0.766, 11.241], [5.95, 1.39, 11.846], [6.619, 6.899, 6.0], [10.211, 0.75, 11.765], [10.46, 1.529, 10.343], [6.791, 6.98, 10.777], [3.594, 10.123, 8.422], [2.75, 7.057, 6.162], [8.519, 5.042, 11.35], [6.014, 4.613, 10.366], [7.125, 9.696, 10.971], [6.418, 1.572, 5.422], [9.166, 7.465, 5.568], [8.635, 0.923, 12.162], [3.431, 10.082, 6.816], [10.021, 4.987, 6.057], [7.791, 7.989, 6.282], [2.642, 0.963, 6.452], [6.151, 4.342, 5.448], [6.517, 0.387, 7.767], [3.496, 7.681, 11.345], [0.095, 9.635, 11.658], [3.536, 9.702, 9.999], [4.648, 1.817, 10.936], [9.66, 3.036, 7.978], [7.346, 5.534, 10.347], [9.029, 7.041, 8.729], [10.364, 6.546, 6.198], [6.956, 3.012, 5.992], [6.589, 1.735, 8.652], [8.534, 3.008, 5.595], [9.867, 3.431, 6.403], [10.428, 4.351, 12.93], [6.126, 6.954, 14.443], [7.341, 9.453, 5.729], [6.026, 7.369, 23.572], [8.418, 9.118, 21.564], [3.218, 0.368, 23.519], [5.678, 3.971, 18.193], [5.697, 2.119, 21.76], [9.835, 0.365, 22.05], [6.025, 0.369, 23.572], [3.169, 9.12, 21.562], [0.272, 7.322, 18.26], [0.534, 0.894, 15.602], [1.816, 3.684, 19.358], [3.148, 2.012, 19.351], [0.232, 3.99, 18.144], [7.17, 9.118, 23.149], [4.328, 3.831, 19.879], [8.214, 2.105, 19.441], [4.584, 7.369, 22.045], [3.008, 7.86, 12.885], [3.009, 9.149, 19.522], [1.969, 1.493, 17.612], [4.24, 2.555, 17.688], [5.697, 5.618, 21.76], [3.168, 2.12, 21.562], [0.776, 0.365, 23.575], [3.168, 5.622, 21.563], [1.791, 7.42, 19.598], [8.466, 3.869, 23.524], [8.15, 5.658, 19.467], [1.922, 5.616, 23.15], [6.026, 3.87, 23.573], [0.446, 9.117, 21.762], [6.51, 0.221, 15.655], [7.171, 5.618, 23.15], [1.921, 2.116, 23.15], [9.828, 2.104, 17.999], [7.17, 2.117, 23.15], [0.776, 3.866, 23.578], [3.217, 3.868, 23.518], [6.893, 8.93, 17.793], [7.05, 3.877, 19.721], [8.418, 2.12, 21.565], [5.61, 7.305, 18.222], [1.573, 9.033, 17.514], [3.218, 7.369, 23.521], [9.834, 7.366, 22.05], [4.585, 3.869, 22.046], [1.714, 0.232, 19.666], [9.617, 3.951, 19.852], [5.587, 3.474, 15.84], [2.909, 5.563, 19.378], [0.446, 5.616, 21.763], [8.53, 8.555, 15.394], [4.035, 8.733, 17.714], [9.517, 5.652, 17.922], [0.445, 2.117, 21.765], [6.998, 2.107, 15.763], [3.156, 2.425, 15.16], [7.143, 0.467, 19.523], [0.778, 7.366, 23.575], [1.923, 9.115, 23.149], [9.834, 3.866, 22.051], [0.36, 3.638, 15.464], [8.467, 7.369, 23.524], [8.467, 0.367, 23.522], [7.234, 2.542, 17.635], [8.099, 9.245, 19.472], [4.585, 0.37, 22.047], [0.302, 0.312, 18.258], [5.696, 9.119, 21.759], [9.605, 0.399, 19.924], [8.418, 5.62, 21.565], [7.022, 7.413, 19.722], [4.232, 0.332, 19.882], [4.201, 2.904, 16.144], [7.135, 8.242, 11.904], [3.192, 6.7, 14.19], [6.085, 8.147, 13.285], [6.807, 5.681, 17.867], [10.312, 2.141, 14.548], [4.339, 7.398, 19.891], [5.819, 7.816, 15.838], [10.2, 6.509, 15.038], [2.273, 1.184, 15.897], [7.071, 9.128, 16.057], [9.595, 7.298, 19.903], [9.628, 9.13, 18.063], [0.448, 1.53, 13.008], [4.318, 5.619, 17.963], [8.611, 2.298, 14.686], [1.493, 5.651, 17.842], [8.765, 7.104, 14.848], [4.805, 6.036, 14.234], [0.475, 5.118, 14.431], [2.18, 5.313, 14.111]]}, "structure_after_r2SCAN": {"cell_angstrom": [10.5, 10.5, 29.0], "elements": "Si Si O O Si O Si O O O O O Si O O O Si O O O O Si O O Si O O O O O Si O O O O O O Si O O Si O O O Si O O O O O O Si O Si O O O Si O Si Si O Si Si Si Si Si O Si O Si O O O O Hf O Hf O O Hf O O Hf Hf Hf O Hf Hf O Hf O O O O O O O O Hf Hf O O O Hf Hf O Hf O O O O O Hf O O Hf Hf O O O Hf O O O O O Hf O O O Hf Hf O O O O Hf Hf Hf O O O O O Be Ge Ge O O Ge O O O Ge Ge O O O O O O Be O Ge O", "tags": "1110110010101001010011110011100110001110111001110010000001111010000001102221222211111211211112222121222122122211211222111121112111222122112121211111111111111111111111", "positions_angstrom": [[10.111, 8.063, 11.439], [10.212, 5.014, 11.45], [9.455, 7.921, 9.982], [8.092, 8.083, 7.89], [0.198, 2.761, 9.26], [8.888, 8.009, 12.507], [3.524, 4.917, 7.915], [3.116, 3.634, 6.971], [3.586, 0.57, 10.873], [4.098, 6.416, 5.423], [4.172, 3.226, 11.512], [0.769, 2.7, 5.994], [3.266, 8.634, 16.462], [2.774, 8.664, 6.393], [2.64, 6.227, 7.556], [7.682, 1.523, 9.819], [5.498, 5.743, 6.056], [0.274, 4.132, 10.18], [1.29, 6.825, 5.468], [4.812, 10.078, 5.987], [2.464, 8.487, 10.388], [4.462, 4.609, 10.683], [0.344, 6.564, 11.572], [4.744, 8.687, 10.677], [6.309, 0.128, 6.182], [5.06, 5.32, 7.562], [3.47, 9.956, 15.57], [4.024, 6.08, 11.238], [3.461, 4.471, 9.43], [6.863, 2.955, 7.625], [2.055, 2.389, 6.95], [5.173, 1.975, 9.408], [7.768, 6.085, 14.316], [10.346, 6.828, 7.809], [1.585, 2.335, 8.509], [8.13, 5.674, 8.903], [3.068, 7.303, 15.608], [7.394, 0.738, 11.218], [6.008, 1.344, 11.836], [6.619, 6.899, 6.0], [10.279, 0.709, 11.694], [10.456, 1.502, 10.278], [6.846, 6.938, 10.82], [3.594, 10.123, 8.422], [2.75, 7.057, 6.162], [8.583, 4.999, 11.334], [6.066, 4.569, 10.361], [7.196, 9.666, 10.955], [6.418, 1.572, 5.422], [9.166, 7.465, 5.568], [8.71, 0.89, 12.13], [3.431, 10.082, 6.816], [10.021, 4.987, 6.057], [7.791, 7.989, 6.282], [2.642, 0.963, 6.452], [6.151, 4.342, 5.448], [6.517, 0.387, 7.767], [3.604, 7.653, 11.309], [0.183, 9.607, 11.57], [3.579, 9.681, 9.992], [4.689, 1.779, 10.954], [9.66, 3.036, 7.978], [7.39, 5.5, 10.36], [9.029, 7.041, 8.729], [10.364, 6.546, 6.198], [6.956, 3.012, 5.992], [6.589, 1.735, 8.652], [8.534, 3.008, 5.595], [9.867, 3.431, 6.403], [10.548, 4.284, 12.852], [6.356, 6.793, 14.353], [7.341, 9.453, 5.729], [6.447, 7.099, 23.474], [8.839, 8.848, 21.467], [3.639, 0.098, 23.422], [6.06, 3.713, 18.11], [6.118, 1.849, 21.663], [10.256, 0.095, 21.952], [6.446, 0.099, 23.474], [3.59, 8.849, 21.465], [0.659, 7.05, 18.156], [0.922, 0.691, 15.438], [2.218, 3.42, 19.286], [3.536, 1.744, 19.257], [0.633, 3.711, 18.069], [7.591, 8.848, 23.052], [4.736, 3.566, 19.786], [8.598, 1.83, 19.349], [5.005, 7.098, 21.948], [3.194, 7.809, 12.871], [3.402, 8.899, 19.437], [2.306, 1.288, 17.512], [4.607, 2.295, 17.589], [6.118, 5.348, 21.662], [3.589, 1.85, 21.465], [1.197, 0.095, 23.478], [3.589, 5.352, 21.465], [2.19, 7.164, 19.483], [8.887, 3.599, 23.426], [8.551, 5.386, 19.372], [2.342, 5.346, 23.052], [6.446, 3.6, 23.476], [0.867, 8.847, 21.664], [6.784, -0.005, 15.556], [7.592, 5.348, 23.053], [2.342, 1.846, 23.052], [10.192, 1.84, 17.894], [7.591, 1.847, 23.053], [1.197, 3.596, 23.48], [3.638, 3.598, 23.421], [7.233, 8.707, 17.725], [7.458, 3.604, 19.623], [8.839, 1.849, 21.468], [5.993, 7.038, 18.136], [1.941, 8.822, 17.429], [3.639, 7.099, 23.424], [10.255, 7.096, 21.953], [5.006, 3.599, 21.948], [2.111, -0.012, 19.564], [10.026, 3.68, 19.765], [5.937, 3.315, 15.794], [3.296, 5.302, 19.287], [0.867, 5.346, 21.666], [8.796, 8.358, 15.322], [4.397, 8.474, 17.626], [9.908, 5.369, 17.826], [0.866, 1.847, 21.668], [7.279, 1.879, 15.688], [3.518, 2.242, 15.08], [7.537, 0.194, 19.479], [1.199, 7.096, 23.477], [2.344, 8.845, 23.052], [10.255, 3.596, 21.953], [0.692, 3.468, 15.342], [8.888, 7.099, 23.427], [8.888, 0.097, 23.425], [7.561, 2.22, 17.556], [8.489, 8.972, 19.384], [5.006, 0.1, 21.95], [0.677, 0.048, 18.171], [6.117, 8.849, 21.662], [10.003, 0.131, 19.828], [8.839, 5.35, 21.468], [7.43, 7.145, 19.624], [4.629, 0.069, 19.774], [4.552, 2.72, 16.071], [7.249, 8.222, 11.9], [3.428, 6.557, 14.081], [6.247, 8.085, 13.307], [7.191, 5.414, 17.79], [10.631, 1.964, 14.492], [4.742, 7.139, 19.799], [6.108, 7.564, 15.808], [10.437, 6.332, 14.998], [2.644, 0.981, 15.802], [7.34, 8.913, 15.989], [10.006, 7.02, 19.805], [10.004, 8.858, 17.969], [0.614, 1.454, 12.88], [4.694, 5.36, 17.873], [8.94, 2.07, 14.717], [1.878, 5.375, 17.76], [9.005, 6.918, 14.77], [5.037, 5.884, 14.082], [0.711, 4.967, 14.334], [2.389, 5.198, 13.912]]}, "run_times": ["melt and quench of 2 cells with the learned potential PET-MAD, 64 runs (166 atoms): 2,776 to 7,722 s each on 4 vCPUs (AMD EPYC, Intel Xeon).", "r²SCAN relaxation, 128 runs (166 atoms): 108 to 814 s each on 16 vCPUs (AMD EPYC, Intel Xeon).", "HSE06 single point, 4 runs (166 atoms): 473 to 689 s each on 16 vCPUs (AMD EPYC)."]}